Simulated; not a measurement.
{"formula": "Y3CuO6", "space_group": "P-1", "property": "quasiparticle band gap", "method": {"name": "G₀W₀ from r²SCAN with the DFT code's correction for the incomplete basis, without phonons or spin–orbit coupling, but for the values that name the coupling", "program": "The DFT code, with the basis correction from", "known_error": "In our tests on 40 compounds of Cu, G₀W₀ from r²SCAN with the basis correction and the self-energy's diagonal alone missed 26 measured band gaps by 0.3 eV on average (by 14% in the median) and by 0.8 at worst, and was too wide in 6 and too narrow in 20. It lay from 0.19 eV below to 0.78 eV above the 14 measured optical gaps, which excitons can lower, and differed from them by 7% in the median. Spin–orbit coupling was included in those tests."}, "notes": ["For the gap with spin–orbit coupling, each band edge is moved as the coupling moves it in r²SCAN.", "Excitons absorb light below this gap: by some tens of meV in a covalent semiconductor, by up to several tenths of an eV in an oxide, and by 1 to 4 eV where molecular ions or separate groups, such as NO₂⁻ or VO₄³⁻, hold them.", "Coordinates of k are in the reciprocal axes of the conventional cell."], "values": {"band_gap_eV": 2.47, "gap_type": "indirect", "valence_top_at": "Γ", "conduction_bottom_at": "zone-boundary point k = (0, 0.5, 0)", "least_direct_gap_eV": 2.58, "least_direct_gap_at": "zone-boundary point k = (0, 0.5, 0)", "numerical_error_eV": 0.25, "quasiparticle_weight_at_valence_top": 0.74, "quasiparticle_weight_at_conduction_bottom": 0.71, "gap_between_the_same_states_in_r²SCAN_eV": 1.13, "gap_between_the_same_states_with_bare_exchange_eV": 9.9, "band_gap_with_spin_orbit_eV": 2.47, "least_direct_gap_with_spin_orbit_eV": 2.57}, "structure": {"cell": {"a": 3.579, "b": 5.394, "c": 6.826, "alpha": 91.11, "beta": 102.29, "gamma": 91.53}, "sites": [["Y", "1a", 0, 0, 0], ["Y", "2i", 0.3908, 0.468, 0.73], ["Cu", "1b", 0, 0, 0.5], ["O", "2i", 0.1236, 0.8049, 0.302], ["O", "2i", 0.1499, 0.2904, 0.388], ["O", "2i", 0.4798, 0.7428, 0.9788]], "relaxed_in": "r²SCAN", "starting_structure": "a calculated one from the Open Quantum Materials Database"}, "ground_state": {"method": "r²SCAN", "program": "dft", "energy_above_hull_meV_per_atom": 20, "band_gap_eV": 1.13, "magnetic_order": "none"}, "notes_on_the_results": {"notes": ["On 112 k-points, with the screening and the empty bands cut off at 100 eV, G₀W₀'s gap is an unconverged 2.68 eV between the final edge states. Extrapolating the mesh, from 40 and 112 points, changes that by 0.00 eV. The DFT code's own correction for the incomplete basis, taken from two further runs on that finer mesh, one without it and one with it and with the program's own choice of bands and screening cutoff, changes it by −0.21 eV. The numerical error is about ±0.25 eV, mostly from the basis. The basis's share of that error isn't measured for this crystal, but is taken as 40% of the correction, and at least 0.25 eV.", "G₀W₀ more than doubles r²SCAN's gap, so it depends more than usual on that start. In our tests on 14 such crystals (with an extrapolated basis), a start from HSE06 gave 0.1 to 1.3 eV more, with a median of 0.45.", "The compact d levels of Cu converge very slowly with the basis in GW, so where they form a band edge, the gap rests on the DFT code's correction for that basis, and may be off by a few tenths of an eV.", "Spin–orbit coupling changes r²SCAN's gap by under 0.02 eV.", "As is usual, this G₀W₀ takes only the self-energy's diagonal, and linearises the quasiparticle equation. The weights Z are from the runs without the basis correction.", "The DFT code gives the quasiparticle levels and their correction for the basis, and our own scripts extrapolate them in k-points and interpolate them onto a denser mesh of k-points."]}, "run_times": {"this_property": ["G₀W₀@r²SCAN quasiparticle energies with their ground state (10 atoms, 40 k-points, 336 bands, 100 eV screening cutoff): 32 s on 4 vCPUs (Intel Xeon).", "G₀W₀@r²SCAN quasiparticle energies with their ground state (10 atoms, 112 k-points, 336 bands, 100 eV screening cutoff): 22 s on 60 vCPUs (Intel Xeon).", "r²SCAN single point with band energies (10 atoms, 84 k-points, bands at 67 k-points): 26 s on 4 vCPUs (Intel Xeon).", "G₀W₀@r²SCAN quasiparticle energies without the basis correction, with their ground state (10 atoms, 112 k-points, 336 bands, 100 eV screening cutoff): 10 min on 4 vCPUs (Intel Xeon).", "G₀W₀@r²SCAN quasiparticle energies with the basis correction, with their ground state (10 atoms, 112 k-points, 224 bands, 100 eV screening cutoff): 7.8 min on 4 vCPUs (Intel Xeon).", "r²SCAN+SOC single point with band energies (10 atoms, 84 k-points, with a search for the band edges over many further k-points): 16 s on 16 vCPUs (Intel Xeon).", "Together these used 1.7 vCPU-hours."]}}